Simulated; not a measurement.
{"formula": "NaCeTi2O6", "space_group": "R32", "property": "band gap", "method": {"name": "HSE06, without phonons or spin–orbit coupling", "program": "dft", "known_error": "We have no test on such magnets, and in our tests on 44 magnetic insulators of 3d metals HSE06 missed the measured gap by 0.7 eV on average."}, "notes": ["The remaining notes are on the crystal's structure and ground state.", "r²SCAN+U can choose the wrong magnetic order, or give one to a crystal that really has none."], "caution": "The crystal's structure or ground state is in some doubt; see the notes after the results.", "structure": {"cell": {"a": 5.456, "c": 13.289}, "sites": [["Na", "3a", 0, 0, 0], ["Ce", "3b", 0, 0, 0.5], ["Ti", "6c", 0, 0, 0.2509], ["O", "9d", 0.4403, 0, 0], ["O", "9e", 0.5635, 0, 0.5]], "relaxed_in": "r²SCAN+U (U = 1 eV on Ce and 1.4 eV on Ti)", "starting_structure": "a calculated one from the Alexandria database"}, "values": {"band_gap_eV": 2.08, "gap_type": "direct", "valence_top_at": "Γ", "conduction_bottom_at": "Γ", "least_direct_gap_eV": 2.08, "sizes_of_the_largest_moments_within_atomic_spheres_μB": {"Ce": 0.92}}, "ground_state": {"method": "r²SCAN+U", "program": "dft", "energy_above_hull_meV_per_atom": 0, "band_gap_eV": 0.76, "magnetic_order": "ferromagnetic", "kind_of_order_is_decided_in_this_method": false}, "notes_on_the_results": {"notes": ["Both edges belong to the majority spin.", "The remaining notes are on the crystal's structure and ground state.", "The magnetic order is undecided, since the lowest states are too close to rank with confidence.", "The gap depends on the order: in r²SCAN+U and on the same k-points, another state, with opposed spins and no net moment, has a gap that is 0.07 eV wider."]}, "run_times": {"this_property": ["HSE06 single point (10 atoms, 4×4×4 k-mesh, spin-polarised): 49 s on 16 vCPUs (Intel Xeon)."]}}